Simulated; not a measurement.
{"step": "MoOCl3* → MoOCl2* + Cl*", "covered_by": "C2H5*, 4 in the cell, or 3.6 a nm²", "face": "Mo(110)", "about": "Part of a network of reactions for the thermal atomic layer deposition of Mo on itself. The slab was cut from the crystal at rev-vdW-DF2's lattice (a = 3.149 Å), and is 6.7 Å thick, with its lowest 50% of atoms held. In rev-vdW-DF2's tests of this slab with Cl, CO and an adatom, a finer k-mesh than the energies' moved an energy of adsorption by up to 0.03 eV (1.5%), a wider cell (where the site was the same) by 0.02 eV (0.8%), and more held layers by 0.02 eV (0.9%), where the percentages are of those energies' mean size. ", "method": "Plane-wave PAW DFT in our DFT code. rev-vdW-DF2 made the structures and vibrations, from starts that learned potentials proposed, and r²SCAN+rVV10, optB88-vdW and RPBE are single points on those structures. optB88-vdW is close kin to rev-vdW-DF2, so their agreement shows little. RPBE has no dispersion, so it binds large fragments too weakly, to the slab and to each other. A star marks what is adsorbed. Energies are electronic, with no zero-point energy unless they say so. PET-MAD ran with D3 dispersion. The slab is Mo64, with its lowest 32 atoms held, in a cell of 1.12 nm² by 25 Å, with a dipole correction. Its k-mesh is 2×2 shifted for structures and 3×3 for energies, which are extrapolated from a Gaussian smearing of 0.2 eV. Each energy had a search for lower electronic states. rev-vdW-DF2's also tested for a magnet, and the other methods have spin only where it found one. In a bond or a structure the slab's atoms are marked (s) and the layer's (l), and z is from the slab's highest atom under the layer alone. Atoms count as bonded within 1.22 times the sum of their covalent radii plus 0.1 Å, and hollows of different stacking aren't told apart. Wavenumbers are with the slab held still, so by the reduced mass the stretch of a bond to one of its atoms is too low, by up to about half where that atom is much the lighter. The layer is held still too, so the stretch of a heavy atom's bond to one of its light atoms can be several times too low. The layer's copies are spectators, and whatever the equation names is added to them. Every structure has that same count, which stay whole on the slab but are arranged anew, and its energy is taken against the layer alone, as its own search arranged it, which needn't be the lowest way. What is added can squeeze the spectators into the rest of a small cell, which can cost more than on a wide face at this coverage. Only a metal atom that is added, bare or in a complex, may bond to spectators, and not if one of its ligands is their like. Any other bond to one counts as another species, and so as another step. Whether such a layer would form, or last at a process's temperature, isn't tested here. Each reactant and product is at its lowest found, in a cell of its own with the whole layer. But MoOCl3* was sought by landing the free molecule, so a lower form may lie behind a barrier. A path may pass through such a form, and the values still count from the given one.", "the_layer_alone_in_rev-vdW-DF2": {"copies_by_their_bonds": {"C to 1 Mo; C to 3 Mo; H to 1 Mo (×3)": 4}}, "search": "The learned potential PET-MAD began 18 scans and 40 guesses with the bonds half made, tried tops in 80 further arrangements of the spectators, and refined the lowest. DFT tried 3 of its lowest paths, and a lower one may exist. Moves between sites, of the spectators too, are taken to be faster than the step.", "known_errors": ["Against 15 barriers of small molecules on Ru, Rh, Ir and NiAl, derived from measurements (three are those of functionals that match molecular beams, one of them RPBE), the mean absolute error was 0.41 eV (46% of the mean size) in rev-vdW-DF2, 0.50 (55%) in r²SCAN+rVV10, 0.35 (39%) in optB88-vdW and 0.16 (18%) in RPBE. On average rev-vdW-DF2 put the 7 from the gas 0.56 eV (77%) too low, the 5 splittings on the surface 0.29 eV (31%) too low and the 3 recombinations 0.28 eV (22%) too high. In rev-vdW-DF2, 29 differences between them of over 0.2 eV (0.87 on average) were 58% off, and 86% had the right sign. So rev-vdW-DF2 missed our pass mark (0.2 eV and 25%, with differences under 50% off and 85% right in sign). RPBE met it. Trends between faces are barely tested. No measured case had a halogen, a precursor or a large ligand, or was on Mo or a silicide.", "In all 26 whole reactions that were checked against tabulated enthalpies (of metal halides, carbonyls and RuO₄), all four methods put the way from the gaseous precursor to the film too far uphill, by a mean 1.6 to 1.9 eV a molecule (47% to 57% of the mean size). Their spread doesn't show this error, and how it's shared among the steps is unknown.", "That check is of clean faces. Among spectators only two values were checked, water's binding among O on Ru and CO's barrier to burning among O on Rh (with 0.44 of a layer, against the measured 0.5), and the mean absolute error was 0.18 eV (20% of the mean size) in rev-vdW-DF2, 0.33 (37%) in r²SCAN+rVV10, 0.18 (21%) in optB88-vdW and 0.27 (30%) in RPBE. These are too few for a pass.", "A lower arrangement may exist. A fragment that is no step's reactant has seldom had such a start.", "Of 161 random states and tops on covered faces, a search twice as long from another seed found one lower by over 0.1 eV for 29 (18%), by 1.12 eV at most, and only a higher one for 25. It found one for 1 of the 2 that had none.", "In 14 random cases with no spin in the narrower cells, VASP's r²SCAN+rVV10 gave the saddles' heights over their two ends within 0.008 eV of this program's on average (1.0% of their mean size), and 0.04 eV at worst."], "outcome": "The top is a saddle that was converged on DFT's forces, with a negative curvature along its mode. DFT relaxations from its two sides gave the structures before and after it. Those could stop at 0.05 eV/Å, so either may be a shelf and no true minimum.", "top_above_the_reactants_eV": {"covered": {"rev-vdW-DF2": 0.1, "r²SCAN+rVV10": 0.22, "optB88-vdW": 0.14, "RPBE": 0.19, "range": "0.12 eV, 74% of their mean size (0.12 eV without RPBE)"}, "clean": {"rev-vdW-DF2": 0.2, "r²SCAN+rVV10": 0.24, "optB88-vdW": 0.18, "RPBE": 0.17}}, "top_above_the_free_molecule_eV": {"covered": {"rev-vdW-DF2": -4.29, "r²SCAN+rVV10": -4.57, "optB88-vdW": -4.39, "RPBE": -1.85, "range": "2.72 eV, 72% of their mean size (0.28 eV without RPBE)", "signs": "agree"}, "clean": {"rev-vdW-DF2": -5.16, "r²SCAN+rVV10": -5.58, "optB88-vdW": -5.1, "RPBE": -3.01}}, "rise_of_the_top_from_the_clean_face_eV": {"rev-vdW-DF2": 0.87, "r²SCAN+rVV10": 1.0, "optB88-vdW": 0.71, "RPBE": 1.16, "range": "0.45 eV, 48% of their mean size (0.29 eV without RPBE)", "signs": "agree"}, "entrance": "PET-MAD pressed the molecule through the layer onto the slab and lifted it off in several ways, and DFT relaxed only the highest point of the lowest one or two, with the height of its centre held and springs that keep its bonds from stretching far, which can raise it. A point whose layer then moved by over 0.8 Å is passed over, so the easiest way in may be lower. It lay 5.2 Å from the slab, and at -0.74 eV against the free molecule in rev-vdW-DF2. So no clear barrier over the gas was seen, but the potential may hide one further in.", "rates": {"about": "By transition-state theory, at kT/h over the highest in free energy of the top and the two sides, with no tunnelling, diffusion or count of equivalent paths. Where two fragments meet, a constant is per site, and is to be multiplied by both coverages. The adsorbate's atoms vibrate harmonically on a rigid slab, with imaginary modes and those under 50 cm⁻¹ raised to that, which understates the entropy of what is loosely bound. They leave out the layer's own vibrations and the entropy of its arrangements. The products apart have no energy here, so no rise to them is counted.", "°C": [200, 300, 400], "forward": {"rev-vdW-DF2_zero_point_change_to_the_top_eV": -0.01, "rev-vdW-DF2_prefactor_over_the_top_at_300_°C_per_s": "1.9e+12", "log10_rate_constant_per_s": {"rev-vdW-DF2": [11.2, 11.4, 11.6], "r²SCAN+rVV10": [10.0, 10.4, 10.7], "optB88-vdW": [10.8, 11.1, 11.3], "RPBE": [10.4, 10.7, 10.9], "range": [1.2, 1.0, 0.9], "range_without_RPBE": [1.2, 1.0, 0.9]}}, "from_the_gas": {"about": "Of an ideal gas that is trapped at every collision, and then either leaves or takes this step, on 15 sites a nm². It assumes a free way to where the path begins, which may be a ready hole in the layer, so the real chance may be orders of magnitude lower.", "collisions_per_site_and_s_at_10_Pa": [5500.0, 5000.0, 4600.0], "log10_chance_per_collision_if_the_way_in_is_free": {"rev-vdW-DF2": [0.0, 0.0, 0.0], "r²SCAN+rVV10": [0.0, 0.0, 0.0], "optB88-vdW": [0.0, 0.0, 0.0], "RPBE": [0.0, 0.0, 0.0], "range": [0.0, 0.0, 0.0], "range_without_RPBE": [0.0, 0.0, 0.0]}}}, "in_rev-vdW-DF2": {"apart": {"MoOCl3*": "Mo to 3 Mo; Cl to 2 Mo (×2); O to 3 Mo"}, "along_the_path": {"before": {"eV_against_the_top_on_the_structures_mesh": -0.06, "parting_Mo1–Cl2_Å": 2.55, "bonded": "Mo to 4 Mo; Cl to 2 Mo (×2); Cl to 1 Mo; O to 1 Mo"}, "top": {"eV_against_the_top_on_the_structures_mesh": 0.0, "parting_Mo1–Cl2_Å": 2.91, "bonded": "Mo to 4 Mo; Cl to 3 Mo; Cl to 1 Mo; Cl to 2 Mo; O to 1 Mo"}, "after": {"eV_against_the_top_on_the_structures_mesh": -0.31, "parting_Mo1–Cl2_Å": 3.92, "bonded": "Mo to 4 Mo; Cl to 2 Mo; Cl to 1 Mo; Cl to 3 Mo; O to 1 Mo"}}, "at_the_top": {"bonds_to_the_slab_Å": {"Mo1–Mo(s)": [2.56, 2.6, 2.81, 3.09], "Cl2–Mo(s)": [2.51, 2.56, 2.81], "Cl3–Mo(s)": [2.61], "Cl4–Mo(s)": [2.56, 2.77], "O5–Mo(s)": [1.98]}, "own_bonds_Å": {"Mo1–Cl2": 2.91, "Mo1–Cl3": 2.43, "Mo1–Cl4": 2.57, "Mo1–O5": 1.88}, "bader_charge_e": -1.9, "bader_charges_e": {"Mo1": 0.93, "Cl2": -0.61, "Cl3": -0.64, "Cl4": -0.6, "O5": -0.99}, "work_function_eV": {"the_layer_alone": 3.19, "with_it": 3.77}, "wavenumbers_cm-1": "54i 88 108 116 122 135 141 159 182 212 230 265 306 387 613", "to_the_nearest_spectators_Å": ["O5–H(l) 2.31", "Cl4–H(l) 2.54", "Cl4–H(l) 2.60"], "structure_Å": "Mo1 0.00 0.00 1.88; Cl2 -1.18 -2.66 1.93; Cl3 -1.91 1.29 2.66; Cl4 1.91 1.70 2.21; O5 1.45 -1.19 1.97; Mo(s) 1.73 -1.18 0.01; Mo(s) 0.76 1.54 -0.08; Mo(s) -1.14 -1.11 -0.12; Mo(s) -1.99 1.49 0.05; Mo(s) -2.95 -3.68 0.00; Mo(s) -0.19 -3.68 -0.13; Mo(s) 3.44 1.51 -0.09; H(l) 3.75 -0.96 1.98; H(l) 0.52 3.80 1.91; H(l) 4.45 2.22 2.29"}}, "notes": ["Past the top further bonds part, to give MoOCl* + 2 Cl*, so the path doesn't end at the equation's products."], "doubts": ["Some of these results are doubtful; see the notes after them."], "notes_on_the_results": {"doubts": ["On PET-MAD 7 of 56 starts of MoOCl3* broke up, so it may split where it reaches the slab, as most of those starts put it in a ready hole in the layer. Its state is only the lowest that stayed whole.", "In rev-vdW-DF2 1 of 5 starts of MoOCl3* on the clean face didn't stay as they were. The lowest of those became MoOCl2* + Cl*, 0.23 eV below the given state, which may be short-lived.", "On PET-MAD 60 of 64 starts of MoOCl3* on the clean face broke up, so it may split as it lands. Its state is only the lowest that stayed whole."]}, "run_times": ["a search for a fragment's layers with the learned potential PET-MAD (141 atoms): 2,968 s on 16 vCPUs (AMD EPYC).", "anneals by molecular dynamics, and relaxations with a learned potential, and not DFT (92 atoms): 131 s on one shared H100.", "relaxations with a learned potential, and not DFT (92 atoms): 2 s on one shared H100.", "rev-vdW-DF2 relaxation of a slab in our DFT code, 5 runs (92 atoms): 65 to 152 s each on 16 vCPUs (AMD EPYC).", "rev-vdW-DF2 single point on a slab in our DFT code, with a search for lower electronic states, 3 runs (92 to 97 atoms): 41 to 497 s each on 16 vCPUs (AMD EPYC, Intel Xeon).", "a search for a fragment's poses with the learned potential PET-MAD (69 atoms): 358 s on 16 vCPUs (AMD EPYC).", "a search for a step's saddles with the learned potential PET-MAD, 2 runs (69 to 97 atoms): 484 to 2,025 s each on 16 vCPUs (AMD EPYC).", "a search for a fragment's poses among spectators with the learned potential PET-MAD (97 atoms): 2,003 s on 16 vCPUs (Intel Xeon).", "rev-vdW-DF2 search for a saddle and its ends in our DFT code, with the learned potential PET-MAD choosing the steps (97 atoms): 1,511 s on 16 vCPUs (Intel Xeon).", "r²SCAN+rVV10 single point on a slab in our DFT code, with a search for lower electronic states, 2 runs (92 to 97 atoms): 171 to 419 s each on 16 vCPUs (AMD EPYC, Intel Xeon).", "optB88-vdW single point on a slab in our DFT code, with a search for lower electronic states, 2 runs (92 to 97 atoms): 62 to 66 s each on 16 vCPUs (AMD EPYC).", "RPBE single point on a slab in our DFT code, with a search for lower electronic states, 2 runs (92 to 97 atoms): 38 to 97 s each on 16 vCPUs (AMD EPYC, Intel Xeon).", "rev-vdW-DF2 force constants of an adsorbate by finite differences in our DFT code (97 atoms): 525 s on 16 vCPUs (Intel Xeon)."]}